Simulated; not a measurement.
{"formula": "Mg3Cu8Ag", "space_group": "P3m1", "property": "orbital make-up of the electronic states", "method": {"name": "r²SCAN, with Löwdin's projections of the states", "program": "our DFT code", "known_error": "In our tests on 61 crystals, our DFT code and VASP agreed within 0.05 eV on a centre and 1 point on a share nine times in ten, but another choice of orbitals often changes a share by 10 to 60% of itself, and typically moves a centre by 0.1 eV, or by 0.3 for an early metal's d and 0.7 for a metal's p."}, "notes": ["Our DFT code projects the states on free atoms' orbitals, made orthogonal by Löwdin's method, and our own script averages over energy, so counts and shares are approximate.", "A shell's centre is the mean energy of the middle 80% of its filled states, over all its element's atoms, and its marks are the means around their 10% and 90% points. Its count includes its share of the bonds, so a formally empty shell has one too.", "Energies are from the Fermi level, and states are counted down to −12 eV. A shell may have gaps between its marks, so its centre is a mean and needn't be a level. Weight in a distant band can pull a mark far out, and the centre too.", "Densities of states are of both spins, and are converged to about 5%, except beside narrow peaks and in dips. Those at the Fermi level are averaged over about 0.1 eV, so beside a steep edge they take in its tail."], "caution": "Some of these results are doubtful; see the notes after them.", "values": {"filled_shells": {"Cu 3d": {"electrons_per_atom": 9.8, "centre_eV": -3.09, "lower_mark_eV": -4.4, "upper_mark_eV": -2.0}, "Ag 4d": {"electrons_per_atom": 9.9, "centre_eV": -5.13, "lower_mark_eV": -5.8, "upper_mark_eV": -3.3}}, "states_at_the_fermi_level_per_eV_per_atom": 0.33, "mean_states_per_eV_per_atom_in_ranges_from_the_fermi_level": {"−1.5 to 0 eV": 0.36, "−0.3 to 0 eV": 0.35, "0 to 0.3 eV": 0.33, "0 to 1.5 eV": 0.29}, "shares_at_the_fermi_level_percent": {"Cu 3d": 19, "Ag 4d": 1, "the rest": 80}, "states_at_the_fermi_level_per_eV_per_atom_of_its_element": {"Cu 3d": 0.093, "Ag 4d": 0.037}}, "structure": {"cell": {"a": 4.911, "c": 7.957}, "sites": [["Mg", "1a", 0, 0, 0], ["Mg", "1a", 0, 0, 0.3826], ["Mg", "1b", "1/3", "2/3", 0.5182], ["Cu", "1c", "2/3", "1/3", 0.4449], ["Cu", "1c", "2/3", "1/3", 0.9465], ["Cu", "3d", 0.4974, 0.5026, 0.1969], ["Cu", "3d", 0.8354, 0.1646, 0.6949], ["Ag", "1b", "1/3", "2/3", 0.8873]], "relaxed_in": "r²SCAN", "starting_structure": "a calculated one from the Alexandria database"}, "ground_state": {"method": "r²SCAN", "program": "our DFT code", "energy_above_hull_meV_per_atom": 10, "magnetic_order": "none"}, "notes_on_the_results": {"notes": ["Within 1.5 eV of the Fermi level the density of states, per eV and atom and averaged over about 0.1 eV, is highest (0.44) at the lower end of that range. Within 1.5 eV of the Fermi level it is lowest (0.19) at +1.25 eV.", "The rest of the states lies in shells that aren't named, such as most elements' outer s, or in no orbital, as between the atoms. At the Fermi level it is so large that the named shells are a poor description. Most metals' empty p shells aren't projected on, so their neighbours' counts and shares take in part of that weight."]}, "run_times": {"this_property": ["Our DFT code, r²SCAN single point with density of states (12 atoms, 320 k-points, 2,304-point k-mesh for the density of states): 65 s on 16 vCPUs (Intel Xeon)."]}}